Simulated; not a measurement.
{"formula": "SrSnO3", "space_group": "Cmcm", "property": "point defect", "of": {"defect": "Li on Sr's site"}, "method": {"name": "HSE06 supercell at one k-point, with the atoms held where r²SCAN left them after a search in PBEsol, and corrected for its size", "program": "VASP 6.6.1, with our DFT code for the band gap and the permittivities, and pydefect 0.10.1 for the correction", "known_error": "Only two deep acceptors' levels were checked, which were 0.06 and 0.13 eV deeper than measured; it binds localised holes less deeply than our study in r²SCAN, by up to 2 eV in the widest gaps."}, "notes": ["Charges from +3 to −1 were calculated, in a supercell of 50 atoms whose images lie 9.5 Å apart. There, at one mean-value k-point, away from Γ, VASP relaxed 14 defect structures with PBEsol, and then, with r²SCAN, the best at each charge that the defect held. A relaxation stops, often at its first step in the second functional, once it is predicted to gain under 4 meV more in the first or 8 meV in the second, and that gain is counted. One that runs out of steps may have up to 50 meV left. The size correction (after Kumagai and Oba) uses a static permittivity of 11.0 to 13.3 by axis.", "VASP then ran HSE06 on three of the defect's structures and on the perfect cell, with the atoms held. Those are the states that were stable in r²SCAN or might become so, and the hybrid hasn't tested any other charge. The valence-band top is the perfect cell's highest level, moved by r²SCAN's step from its k-point to the true top, and the gap of 4.1 eV is HSE06's by our DFT code. These values leave out spin–orbit coupling, which hardly changes the ground state's gap.", "This Li has no valence electron left to give once the defect's charge is −1, so at +1 the further holes are on the host's atoms. Only the nearest neighbours are listed, so longer bonds may be left out.", "The remaining notes are on the crystal's structure and ground state.", "The gap in r²SCAN is typically 20 to 30% too narrow, by our tests."], "caution": "Some of these results are doubtful; see the notes after them.", "values": {"host_band_gap_eV": 4.13, "stable_charges": [1, 0, -1], "further_charges_may_be_stable": true, "transition_levels": [{"charges": "+1/0", "above_valence_band_eV": 0.33, "below_conduction_band_eV": 3.79}, {"charges": "0/-1", "above_valence_band_eV": 0.77, "below_conduction_band_eV": 3.35}]}, "structure": {"cell": {"a": 3.187, "b": 10.78, "c": 7.706}, "sites": [["Sr", "4c", 0, 0.2562, 0.25], ["Sn", "4a", 0, 0, 0], ["O", "4c", 0, 0.9337, 0.25], ["O", "8f", 0, 0.3748, 0.5489]], "relaxed_in": "r²SCAN", "starting_structure": "a calculated one from the Alexandria database"}, "ground_state": {"method": "r²SCAN", "program": "our DFT code", "energy_above_hull_meV_per_atom": 68, "magnetic_order": "none"}, "notes_on_the_results": {"notes": ["As the Fermi level rises through the gap, the defect's charge goes from +1 to 0, then −1. (+1/0) lies 0.33 eV above the valence-band top and 3.79 eV below the conduction-band bottom. (0/−1) lies 0.77 eV above the valence-band top and 3.35 eV below the conduction-band bottom.", "Counting from the valence-band top, the study from r²SCAN's energies, in the same gap, has (0/−1) at 1.11 eV. That study's energy at a charge of 0 isn't plain r²SCAN's, whose self-interaction tends to spread a carrier. The trapped hole's energy is taken from its orbital, as calculated in the same structure without that carrier.", "At a charge of −1, it has 4 O at 1.88 to 2.35 Å, where Sr had 8 O at 2.49 to 2.63 Å (of which 4 O are now 3.24 to 3.29 Å away), and lies 0.9 Å off the site. At a charge of 0, with one unpaired electron and 76% of the atoms' spin on one O, it has 3 O at 1.91 to 1.99 Å, where Sr had 8 O at 2.49 to 2.63 Å (of which 5 O are now 2.88 to 3.36 Å away), and lies 0.9 Å off the site. At a charge of +1, it has 6 O at 2.07 to 2.58 Å, where Sr had 8 O at 2.49 to 2.63 Å (of which 2 O are now 2.93 to 2.96 Å away), and 2 O atoms have moved 0.8 Å towards the defect's site, and two O have formed a bond of 1.53 Å.", "At a charge of +1, HSE06 leaves a force of 0.7 eV/Å, net of any in the perfect cell, on an atom, so that state might gain up to some tenths of an eV by relaxing. With self-interaction taken out, the study in r²SCAN traps a hole 1.11 eV from the valence-band top, at a charge of 0. Methods can differ by half an eV or more on such a carrier, even on one structure.", "No starting structure put a second hole into the first one's distortion, so a state with two may lie lower than any here, which would deepen its level or add one.", "In the study in r²SCAN, the last hole at a charge of +1 is bound hardly more deeply, if at all, than one that traps itself in the perfect crystal, which gains 0.78 eV with its self-interaction avoided. So it may belong or pass to the host, and that charge may not be stable. HSE06 often makes so wide a gap too narrow, by a few tenths of an eV or, in the widest, by over 2 eV, so levels may lie further from one edge or both than is given, and one just inside the true gap may be missed.", "The remaining notes are on the crystal's structure and ground state.", "The crystal lies 68 meV per atom above another structure of this formula, a measured one (COD 9014162) in space group Pnma."]}, "run_times": {"this_property": ["Our DFT code, r²SCAN single point (10 atoms, 80 k-points): 4 s on 4 vCPUs (AMD EPYC).", "Our DFT code, HSE06 single point with band energies (10 atoms, 48 k-points, bands at 1 k-point): 31 s on 16 vCPUs (Intel Xeon).", "Our DFT code, r²SCAN single point with band energies (10 atoms, 144 k-points, bands at 4 k-points): 9 s on 4 vCPUs (Intel Xeon).", "Our DFT code, r²SCAN DFPT Γ-point phonons, permittivity and Born charges with their ground state (10 atoms, 80 k-points, further k-points of its own for the field's response): 31 s on 16 vCPUs (Intel Xeon).", "pydefect, finite-size charge corrections, 25 runs: 1 to 2 s each on 4 vCPUs (AMD EPYC), summing to 46 s.", "Its runs, timed or not, include those on the perfect crystal, and the semilocal search for the defect's structures."]}}